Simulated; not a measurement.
{"formula": "MgTi2Pt3", "space_group": "Cmmm", "property": "relaxed structure and formation energy", "method": {"name": "r²SCAN", "program": "our DFT code", "known_error": "On alloys and other crystals with few anions or none in our tests, it missed measured formation enthalpies by 0.05 eV per atom and volumes by 1.5% on average. Its competing phases and elements may have used any of our builds. Put on one zero, their energies agreed within 0.13 meV per atom in nine of ten, but about one magnetic run in fifty ended in another state."}, "notes": ["A learned potential took the relaxation's first steps, and DFT finished it. No distortion of lower symmetry was looked for, except any that an order of spins or orbitals brings, so the crystal may be unstable against one.", "The values with spin–orbit coupling rest on a further run, with no atom moved and the spins started along c. All the others leave it out. In our tests on six compounds, our DFT code and VASP differed by 0.01 eV per atom on average in the coupling's effect on the formation energy.", "The hull is built from a list of measured and predicted phases of these elements, in the same method. Most of those were relaxed by a learned potential and then loosely by DFT, which in a few left the potential's cell as it was.", "In our tests the cohesive energies of 22 transition metals missed by 0.4 eV per atom on average, and a compound carries its elements' errors in proportion.", "The states at the Fermi level are averaged over about 0.1 eV.", "A label such as Ti1 counts that element's sites, in the structure's order.", "The formation energy is relative to hcp Mg, ω-Ti (lower in r²SCAN than its usual form) and fcc Pt.", "Our list of phases has no other structure of this formula, so none was compared.", "r²SCAN can give a metal moments that are too large, or that the real one lacks, and can choose the wrong order."], "caution": "Some of these results are doubtful; see the notes after them.", "values": {"formation_energy_eV_per_atom": -0.951, "energy_above_hull_meV_per_atom": 32, "cohesive_energy_eV_per_atom": 5.64, "band_gap_eV": 0.0, "states_at_fermi_level_per_eV_per_atom": 0.54, "unenhanced_sommerfeld_coefficient_mJ_per_K2_per_mol_of_atoms": 1.26, "density_g_per_cm3": 12.65, "volume_Å3_per_atom": 15.43, "magnetic_order": "antiferromagnetic", "kind_of_order_is_decided_in_this_method": false, "net_moment_μB_per_formula_unit": 0.0, "formation_energy_with_spin_orbit_eV_per_atom": -0.933, "band_gap_with_spin_orbit_eV": 0.0, "states_at_fermi_level_with_spin_orbit_per_eV_per_atom": 0.56, "dimensions_of_bonding": 3, "is_polar": false, "nearest_neighbours_Å": {"Ti–Pt": 2.71, "Mg–Pt": 2.74}, "neighbours": {"Mg": "8 Pt (2 at 2.74, 2 at 2.76 and 4 at 2.77 Å), 2 Mg at 2.81 Å and 2 Ti at 2.91 Å [cuboctahedron]", "Ti1": "8 Pt (4 at 2.71 and 4 at 2.74 Å) and 4 Mg at 2.91 Å [cuboctahedron]", "Ti2": "8 Pt (4 at 2.72 and 4 at 2.81 Å) and 4 Ti at 2.86 Å [cuboctahedron]", "Ti3": "8 Pt (4 at 2.75 and 4 at 2.79 Å) and 4 Ti (2 at 2.86 and 2 at 2.91 Å) [cuboctahedron]", "Pt1": "6 Ti (2 at 2.71, 2 at 2.79 and 2 at 2.81 Å), 2 Mg at 2.74 Å and 4 Pt at 2.86 Å [cuboctahedron]", "Pt2": "5 Ti at 2.72 to 2.79 Å, 3 Mg (1 at 2.76 and 2 at 2.77 Å) and 4 Pt (2 at 2.86 and 2 at 2.92 Å) [cuboctahedron]"}, "lowest_mixture_of_other_formulas": [{"formula": "MgTiPt2", "space_group": "P4/mmm", "share_of_atoms": 0.667, "formation_energy_eV_per_atom": -0.97, "structure_is_from": "Alexandria"}, {"formula": "TiPt", "space_group": "P2_1/m", "share_of_atoms": 0.333, "formation_energy_eV_per_atom": -1.005, "structure_is_by_analogy": true}], "energy_above_that_mixture_meV_per_atom": 32}, "structure": {"cell": {"a": 4.074, "b": 12.192, "c": 7.455}, "sites": [["Mg", "4i", 0, 0.3295, 0], ["Ti", "2a", 0, 0, 0], ["Ti", "2d", 0, 0, 0.5], ["Ti", "4j", 0, 0.3355, 0.5], ["Pt", "4l", 0, 0.5, 0.2403], ["Pt", "8n", 0, 0.1639, 0.2524]], "relaxed_in": "r²SCAN", "before_relaxation": {"source": "a calculated one from the Alexandria database", "space_group": "Cmmm", "cell": {"a": 4.095, "b": 12.263, "c": 7.486}, "sites": [["Mg", "4i", 0, 0.3302, 0], ["Ti", "2a", 0, 0, 0], ["Ti", "2d", 0, 0, 0.5], ["Ti", "4j", 0, 0.3354, 0.5], ["Pt", "4l", 0, 0.5, 0.2421], ["Pt", "8n", 0, 0.1641, 0.2531]]}}, "notes_on_the_results": {"notes": ["The magnetic order is undecided, since the lowest states are too close to rank with confidence."]}, "run_times": {"relaxation_and_ground_state": ["The learned potential PET-MAD, first guess at the structure, which DFT may not use (12 atoms): 12 s on 4 vCPUs (AMD EPYC).", "Our DFT code, r²SCAN single point, 2 runs (12 atoms): 16 s (48 k-points, spin-polarised) and 16 s (240 k-points, light settings) on 4 vCPUs (AMD EPYC).", "Our DFT code, r²SCAN single point, 20 runs (spin-polarised): from 11 s (12 atoms, 240 k-points, light settings) to 2.4 min (48 atoms, 144 k-points) on 16 vCPUs (AMD EPYC), summing to 12 min.", "Our DFT code, r²SCAN relaxation, 6 runs (spin-polarised): from 23 s (12 atoms, 216 k-points, 6 steps) to 4.0 min (48 atoms, 144 k-points, 4 steps) on 16 vCPUs (AMD EPYC), summing to 10 min.", "Our DFT code, r²SCAN single point (24 atoms, 144 k-points, spin-polarised, light settings): 59 s on 16 vCPUs (AMD EPYC).", "Our DFT code, r²SCAN single point with band energies (24 atoms, 288 k-points, bands at 130 k-points, spin-polarised): 1.8 min on 16 vCPUs (AMD EPYC).", "Our DFT code, r²SCAN single point with density of states (24 atoms, 54 k-points, 432-point k-mesh for the density of states, spin-polarised): 56 s on 16 vCPUs (AMD EPYC).", "Our DFT code, r²SCAN+SOC single point with density of states (24 atoms, 54 k-points, 432-point k-mesh for the density of states): 2.8 min on 16 vCPUs (AMD EPYC).", "Together these used 7.7 vCPU-hours."]}}